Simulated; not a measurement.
{"step": "HfCl4* + H* → HfCl3* + HCl*", "face": "HfSi(210)", "about": "Part of a network of reactions for the thermal atomic layer deposition of HfSi on itself. The slab was cut from the crystal at rev-vdW-DF2's lattice (a = 6.878, b = 3.778, c = 5.234 Å), and is 6.0 Å thick, with its lowest 42% of atoms held and Si outermost. In rev-vdW-DF2 it had the lowest surface energy of 39 endings of 9 low-index faces that aren't polar, each in its smallest cell, at chemical potentials midway between those of the film's equilibria with its two neighbouring solids. In rev-vdW-DF2's tests of this slab with Cl, CO and an adatom, a finer k-mesh than the energies' moved an energy of adsorption by up to 0.004 eV (0.2%), a wider cell (where the site was the same) by 0.009 eV (0.5%), and more held layers by 0.07 eV (4.1%), where the percentages are of those energies' mean size.", "method": "Plane-wave PAW DFT in our DFT code. rev-vdW-DF2 made the structures and vibrations, from starts that learned potentials proposed, and r²SCAN+rVV10, optB88-vdW and RPBE are single points on those structures. optB88-vdW is close kin to rev-vdW-DF2, so their agreement shows little, and RPBE has no dispersion, so it binds large fragments too weakly. A star marks what is adsorbed. Each fragment is alone in its cell on a clean face, where a film that grows is crowded and rough. Energies are electronic, with no zero-point energy unless they say so. The slab is Hf24Si24, with its lowest 20 atoms held, in a cell of 1.07 nm² by 22.5 Å, with a dipole correction. Its k-mesh is 2×2 shifted for structures and 3×3 for energies, which are extrapolated from a Gaussian smearing of 0.2 eV. Each energy had a search for lower electronic states. rev-vdW-DF2's also tested for a magnet, and the other methods have spin only where it found one. Wavenumbers are with the slab held still, so by the reduced mass the stretch of a bond to one of its atoms is too low, by up to about half where that atom is much the lighter. Reactants and products are each at their lowest found, and apart, from runs that aren't among those timed here. For a metal complex that any cycle doses, a whole silane, H2, O2, O3 and N2O, that is only among the forms in which it lands from the gas. Atoms count as bonded within 1.22 times the sum of their covalent radii plus 0.1 Å, and hollows of different stacking aren't told apart.", "search": "The learned potential PET-MAD began 36 scans and 80 guesses with the bonds half made, and refined the lowest, which it also tried at 24 other places. Another learned potential climbed from 32 copies of the lowest tops. DFT tried 2 of the lowest paths, and a lower one may exist. Moves between sites and conformers are taken to be faster than the step. One calculator jumped between all these structures, which is the likely cause of any warning on its trajectory's energy.", "known_errors": ["Against 15 barriers of small molecules on Ru, Rh, Ir and NiAl, derived from measurements (three are those of functionals that match molecular beams, one of them RPBE), the mean absolute error was 0.41 eV (46% of the mean size) in rev-vdW-DF2, 0.50 (55%) in r²SCAN+rVV10, 0.35 (39%) in optB88-vdW and 0.16 (18%) in RPBE. On average rev-vdW-DF2 put the 7 from the gas 0.56 eV (77%) too low, the 5 splittings on the surface 0.29 eV (31%) too low and the 3 recombinations 0.28 eV (22%) too high. In rev-vdW-DF2, 29 differences between them of over 0.2 eV (0.87 on average) were 58% off, and 86% had the right sign. So rev-vdW-DF2 missed our pass mark (0.2 eV and 25%, with differences under 50% off and 85% right in sign). RPBE met it. Trends between faces are barely tested. No measured case had a halogen, a precursor or a large ligand, or was on Mo or a silicide.", "In all 26 whole reactions that were checked against tabulated enthalpies (of metal halides, carbonyls and RuO₄), all four methods put the way from the gaseous precursor to the film too far uphill, by a mean 1.6 to 1.9 eV a molecule (47% to 57% of the mean size). Their spread doesn't show this error, and how it's shared among the steps is unknown.", "A random 162 steps were searched again on PET-MAD alone, about three times as hard and from another seed. In rev-vdW-DF2 its top was over 0.1 eV lower (about 14% of a typical barrier) in 24, and that much higher in 11. Only 10 of the lower ones were converged saddles that lead to the products, and those were at most 0.5 eV lower.", "As a test of the program alone, VASP made r²SCAN+rVV10 single points on the same structures for 1099 steps of smaller fragments without spin. Its barriers differed from our DFT code's by a mean 0.004 eV (0.6% of their mean size), and by at most 0.03."], "outcome": "The top is a saddle that was converged on DFT's forces, with a negative curvature along its mode. DFT relaxations from its two sides gave the structures before and after it. Those could stop at 0.05 eV/Å, so either may be a shelf and no true minimum.", "top_above_the_reactants_eV": {"r²SCAN+rVV10": 2.16, "optB88-vdW": 2.13, "RPBE": 1.86}, "rates": {"about": "By transition-state theory, at kT/h over the highest in free energy of the top and the two sides, with no tunnelling, diffusion or count of equivalent paths. Where two fragments meet, a constant is per site, and is to be multiplied by both coverages. The adsorbate's atoms vibrate harmonically on a rigid slab, with imaginary modes and those under 50 cm⁻¹ raised to that, which understates the entropy of what is loosely bound.", "°C": [200, 300, 400], "forward": {"rev-vdW-DF2_zero_point_change_to_the_top_eV": -0.05, "rev-vdW-DF2_prefactor_over_the_top_at_300_°C_per_s": "5.8e+13", "log10_rate_constant_per_s": {"rev-vdW-DF2": [-8.0, -4.1, -1.4], "r²SCAN+rVV10": [-8.8, -4.8, -2.0], "optB88-vdW": [-8.5, -4.5, -1.7], "RPBE": [-5.6, -2.1, 0.3], "range": [3.2, 2.7, 2.3], "range_without_RPBE": [0.8, 0.7, 0.6]}}}, "in_rev-vdW-DF2": {"apart": {"HfCl4*": "Hf to 3 Hf and 2 Si; Cl to 1 Hf (×3)", "H*": "H to 2 Hf", "HfCl3*": "Hf to 3 Hf and 2 Si; Cl to 1 Hf (×2)"}, "along_the_path": {"before": {"eV_against_the_top_on_the_structures_mesh": -1.82, "parting_Hf1–Cl2_Å": 2.53, "forming_Cl2–H6_Å": 2.87, "bonded": "Hf to 3 Hf and 2 Si; Cl to 1 Hf (×3); H to 2 Hf"}, "top": {"eV_against_the_top_on_the_structures_mesh": 0.0, "parting_Hf1–Cl2_Å": 4.29, "forming_Cl2–H6_Å": 1.4, "bonded": "Hf to 2 Hf and 2 Si; Cl to 1 Hf (×3)"}, "after": {"eV_against_the_top_on_the_structures_mesh": -0.01, "parting_Hf1–Cl2_Å": 4.31, "forming_Cl2–H6_Å": 1.33, "bonded": "Hf to 3 Hf and 2 Si; Cl to 1 Hf (×3)"}}, "at_the_top": {"bonds_to_the_slab_Å": {"Hf1–Si(s)": [2.73, 2.73], "Hf1–Hf(s)": [3.3, 3.4], "Cl2–Hf(s)": [2.8], "Cl3–Hf(s)": [2.9], "Cl4–Hf(s)": [2.58]}, "own_bonds_Å": {"Hf1–Cl3": 2.39, "Hf1–Cl4": 2.46, "Hf1–Cl5": 2.34, "Cl2–H6": 1.4}, "bader_charge_e": -0.23, "bader_charges_e": {"Hf1": 1.88, "Cl2": -0.4, "Cl3": -0.65, "Cl4": -0.66, "Cl5": -0.6, "H6": 0.2}, "work_function_eV": {"clean": 4.4, "with_it": 4.75}, "d_band_centre_of_the_bonded_atoms_when_clean_eV": 1.4, "largest_move_of_a_slab_atom_Å": 0.15, "wavenumbers_cm-1": "130i 34 51 63 77 78 88 96 109 117 132 207 247 274 311 358 439 1652", "structure_Å": "Hf1 0.00 0.00 1.79; Cl2 3.02 -3.01 2.25; Cl3 -2.37 -0.06 2.06; Cl4 0.15 2.41 2.24; Cl5 1.19 -0.80 3.64; H6 3.66 -3.66 1.19; Si(s) 0.69 0.12 -0.85; Hf(s) -2.03 0.13 -0.81; Hf(s) 0.12 2.67 -0.32; Si(s) -0.25 -2.05 0.01; Hf(s) 2.52 -1.98 -0.31"}}, "notes": ["HCl* has no energy, as it relaxed to Cl* + H*."], "run_times": ["a search for a fragment's poses with the learned potential PET-MAD (53 atoms): 531 s on 16 vCPUs (AMD EPYC).", "a search for a step's saddles with the learned potential PET-MAD (54 atoms): 2,422 s on 16 vCPUs (AMD EPYC).", "rev-vdW-DF2 search for a saddle and its ends in our DFT code, with the learned potential PET-MAD choosing the steps, 2 runs (54 atoms): 481 to 3,662 s each on 16 vCPUs (AMD EPYC, Intel Xeon).", "rev-vdW-DF2 relaxation of a slab in our DFT code (48 atoms): 69 s on 16 vCPUs (Intel Xeon).", "rev-vdW-DF2 single point on a slab in our DFT code, with a search for lower electronic states, 3 runs (48 to 54 atoms): 25 to 248 s each on 16 vCPUs (AMD EPYC, Intel Xeon).", "r²SCAN+rVV10 single point on a slab in our DFT code, with a search for lower electronic states, 2 runs (48 to 54 atoms): 90 to 108 s each on 16 vCPUs (AMD EPYC).", "optB88-vdW single point on a slab in our DFT code, with a search for lower electronic states, 2 runs (48 to 54 atoms): 38 to 50 s each on 16 vCPUs (AMD EPYC).", "RPBE single point on a slab in our DFT code, with a search for lower electronic states, 2 runs (48 to 54 atoms): 24 to 34 s each on 16 vCPUs (AMD EPYC, Intel Xeon).", "searches for saddles and their ends with a learned potential, and not DFT (54 atoms): 29 s on one shared H100.", "rev-vdW-DF2 force constants of an adsorbate by finite differences in our DFT code (54 atoms): 734 s on 16 vCPUs (Intel Xeon)."]}